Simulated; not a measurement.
{"formula": "Y2OBr3", "space_group": "C2/m", "property": "electric field gradients and quadrupole couplings", "method": {"name": "r²SCAN+rVV10", "program": "dft", "known_error": "In our tests on 74 crystals, 83 quadrupole couplings of various elements lay typically 10% from the measured ones, and within 25% four times in five, though small ones can be far off."}, "notes": ["The gradients are for atoms at rest. Vzz is the tensor's principal value of largest size. A coupling is the size of eQVzz/h, for the isotope's tabulated quadrupole moment Q (Stone, IAEA, INDC(NDS)-0833, 2021). A site's number counts its element's sites in the structure's order.", "The remaining notes are on the crystal's structure and ground state.", "The gap of a halide in r²SCAN+rVV10 is typically 25 to 35% too narrow, by our tests."], "caution": "Some of these results are doubtful; see the notes after them.", "values": {"sites": {"Y1": {"Vzz_1e21_V_per_m2": -4.0, "asymmetry": 0.46}, "Y2": {"Vzz_1e21_V_per_m2": -9.97, "asymmetry": 0.65}, "O": {"Vzz_1e21_V_per_m2": -1.4, "asymmetry": 0.54, "isotope": "17O", "quadrupole_coupling_size_MHz": 0.868, "highest_NQR_line_MHz": 0.248}, "Br1": {"Vzz_1e21_V_per_m2": -6.09, "asymmetry": 0.85, "Vzz_axis": "at 59° to its shortest bond (to Y)", "isotope": "79Br", "quadrupole_coupling_size_MHz": 45.5, "highest_NQR_line_MHz": 25.3}, "Br2": {"Vzz_1e21_V_per_m2": 7.19, "asymmetry": 0.9, "Vzz_axis": "along a", "isotope": "79Br", "quadrupole_coupling_size_MHz": 53.7, "highest_NQR_line_MHz": 30.3}, "Br3": {"Vzz_1e21_V_per_m2": 6.03, "asymmetry": 0.7, "Vzz_axis": "at 35° to its shortest bond (to Y)", "isotope": "79Br", "quadrupole_coupling_size_MHz": 45.0, "highest_NQR_line_MHz": 24.3}}}, "structure": {"cell": {"a": 16.691, "b": 3.913, "c": 10.774, "beta": 121.07}, "sites": [["Y", "4i", 0.0772, 0, 0.455], ["Y", "4i", 0.3694, 0, 0.2197], ["O", "4i", 0.0809, 0, 0.6683], ["Br", "4i", 0.1635, 0, 0.0137], ["Br", "4i", 0.2749, 0, 0.3838], ["Br", "4i", 0.4536, 0, 0.7677]], "relaxed_in": "r²SCAN+rVV10", "starting_structure": "a calculated one from the Alexandria database"}, "ground_state": {"method": "r²SCAN+rVV10", "program": "dft", "energy_above_hull_meV_per_atom": 11, "magnetic_order": "none"}, "notes_on_the_results": {"notes": ["By Löwdin's projections, Br1's p orbital along the axis of Vzz holds 1.85 electrons, and the two across it 1.79 each on average; Br2's p orbital along the axis of Vzz holds 1.76 electrons, and the two across it 1.81 each on average; Br3's p orbital along the axis of Vzz holds 1.76 electrons, and the two across it 1.80 each on average. These counts move charge from anions to cations, so they compare only between sites with like neighbours, and to about 0.03 electron. In our tests an imbalance of under 0.2 electron followed the gradient poorly.", "Where the asymmetry is near 1, Vzz's sign and axis say little."]}, "run_times": {"this_property": ["r²SCAN+rVV10 single point with electric field gradients (12 atoms, 144 k-points): 13 s on 16 vCPUs (Intel Xeon).", "r²SCAN+rVV10 single point (12 atoms, 144 k-points): 14 s on 16 vCPUs (Intel Xeon).", "Together these used 7.2 vCPU-minutes."]}}